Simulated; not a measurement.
{"formula": "ScNi7", "space_group": "Fm-3m", "property": "magnetocrystalline anisotropy and orbital moments", "method": {"name": "r²SCAN with spin–orbit coupling, by second variation with a local stand-in for r²SCAN's exchange–correlation kernel in the spins' response", "program": "dft", "known_error": "We haven't tested its orbital moments against measurements."}, "notes": ["Orbital moments are means over a site's atoms, within atomic spheres, in second variation, and positive where parallel to the atom's spin.", "The finest k-mesh has 432 points, with 62 empty bands and a smearing of 0.1 eV.", "An element's sites are numbered as they come in the structure.", "The remaining notes are on the crystal's structure and ground state.", "r²SCAN can give a metal moments that are too large, or that the real one lacks, and can choose the wrong order."], "values": {"anisotropy_constant_MJ_per_m3": null, "spin_magnetisation_T": 0.45, "orbital_moments_μB": {"spins along a": {"Sc": -0.003, "Ni1": 0.072, "Ni2": 0.031}}}, "structure": {"cell": {"a": 7.147}, "sites": [["Sc", "4a", 0, 0, 0], ["Ni", "4b", 0.5, 0.5, 0.5], ["Ni", "24d", 0, 0.25, 0.25]], "relaxed_in": "r²SCAN", "starting_structure": "a calculated one from the Alexandria database"}, "ground_state": {"method": "r²SCAN", "program": "dft", "energy_above_hull_meV_per_atom": 100, "magnetic_order": "ferromagnetic"}, "notes_on_the_results": {"notes": ["Spin–orbit coupling is added to the collinear state by second variation. In r²SCAN the spin moments within atomic spheres are Sc −0.12, Ni1 0.88, Ni2 0.53 μB.", "The crystal and its order are cubic, so to second order in the coupling no direction is favoured. The fourth-order constant that is left isn't calculated. In a metal it is usually some hundredths of a MJ/m³, but can be much more where an atom has a large orbital moment."]}, "run_times": {"this_property": ["r²SCAN single point with force-theorem magnetic anisotropy (8 atoms, 432 k-points, spin-polarised): 43 s on 4 vCPUs (Intel Xeon)."]}}